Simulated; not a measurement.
{"formula": "C10H12IN3O6S", "space_group": "P2_1/m", "property": "Bader charges", "method": {"name": "r²SCAN+rVV10, with Bader's analysis of the density", "program": "our DFT code", "known_error": "In our tests on over 100 crystals, our DFT code's and VASP's mean charges of an element differed by 0.01 e in the median, and by about 0.3 e at most, in perchlorates, where our DFT code's match a calculation with all the electrons."}, "notes": ["Sites are numbered by element in the order of the structure's list, and are given only where an element's atoms differ by 0.05 e or more.", "A Bader charge is not an oxidation state: in a salt it's usually smaller, and in an alloy it also counts how the atoms share the space.", "Our own script averages the atoms' charges, and gives any maximum of the density on a bond between two like atoms of a non-metal or metalloid to those atoms.", "The values leave out spin–orbit coupling.", "The remaining notes are on the crystal's structure and ground state.", "In a crystal of molecules, the gap in r²SCAN+rVV10 was typically 35 to 45% narrower than by G₀W₀ in our tests."], "structure": {"cell": {"a": 9.737, "b": 7.145, "c": 9.957, "beta": 108.21}, "sites": [["C", "2e", 0.0106, 0.25, 0.1163], ["C", "2e", 0.3061, 0.25, 0.871], ["C", "2e", 0.3132, 0.25, 0.7356], ["C", "2e", 0.4323, 0.25, 0.9886], ["C", "2e", 0.4496, 0.25, 0.7125], ["C", "2e", 0.4693, 0.25, 0.5781], ["C", "2e", 0.5693, 0.25, 0.9738], ["C", "2e", 0.575, 0.25, 0.8322], ["C", "2e", 0.6058, 0.25, 0.5653], ["C", "2e", 0.7253, 0.25, 0.6868], ["H", "2e", 0.2013, 0.25, 0.8877], ["H", "2e", 0.3743, 0.25, 0.4854], ["H", "2e", 0.6243, 0.25, 0.4637], ["H", "2e", 0.7077, 0.25, 0.1763], ["H", "2e", 0.802, 0.25, 0.9003], ["H", "2e", 0.8354, 0.25, 0.6834], ["H", "4f", 0.0109, 0.5317, 0.13], ["H", "4f", 0.0461, 0.0834, 0.2931], ["H", "4f", 0.1778, 0.6389, 0.6012], ["O", "2e", 0.0346, 0.25, 0.6531], ["O", "2e", 0.6969, 0.25, 0.0718], ["O", "2e", 0.7896, 0.25, 0.3402], ["O", "2e", 0.9808, 0.25, 0.9823], ["O", "4f", 0.1573, 0.0811, 0.5091], ["N", "2e", 0.7073, 0.25, 0.8133], ["N", "4f", 0.0271, 0.0885, 0.1873], ["S", "2e", 0.1505, 0.25, 0.5907], ["I", "2e", 0.4032, 0.25, 0.1872]], "relaxed_in": "r²SCAN+rVV10", "starting_structure": "a measured one from the Crystallography Open Database"}, "values": {"mean_charges_e": {"C": 0.34, "H": 0.42, "O": -1.34, "N": -1.35, "S": 3.44, "I": 0.17}, "charges_of_unlike_sites_e": {"C1": 2.04, "C2": 0.03, "C3": -0.16, "C4": -0.24, "C5": 0.04, "C6": -0.02, "C7": 0.73, "C8": 0.48, "C9": 0.01, "C10": 0.52, "H1": 0.14, "H2": 0.11, "H3": 0.13, "H4": 0.68, "H5": 0.56, "H6": 0.2, "H7": 0.49, "H8": 0.48, "H9": 0.64, "O1": -1.41, "O2": -1.25, "O3": -1.28, "O4": -1.3, "O5": -1.41}, "mean_basin_volumes_Å3": {"C": 9.5, "H": 3.2, "O": 16.8, "N": 15.4, "S": 4.9, "I": 42.6}}, "ground_state": {"method": "r²SCAN+rVV10", "program": "our DFT code", "energy_above_hull_meV_per_atom": 180, "magnetic_order": "none"}, "run_times": {"this_property": ["Our DFT code, r²SCAN+rVV10 single point with Bader charges (66 atoms, 60 k-points): 68 s on 16 vCPUs (Intel Xeon)."]}}